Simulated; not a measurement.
{"formula": "BaCdGe", "space_group": "P6_3/mmc", "property": "band gap", "method": {"name": "HSE06, without phonons or spin–orbit coupling", "program": "dft", "known_error": "In our tests HSE06 closed several narrow gaps, of up to 0.3 eV, and an optical one of 0.75 eV. A zero can also be false where the real crystal has a lower symmetry."}, "caution": "The crystal's structure or ground state is in some doubt; see the notes after the results.", "values": {"band_gap_eV": 0.0}, "structure": {"cell": {"a": 4.696, "c": 9.612}, "sites": [["Ba", "2a", 0, 0, 0], ["Cd", "2c", "1/3", "2/3", 0.25], ["Ge", "2d", "1/3", "2/3", 0.75]], "relaxed_in": "r²SCAN", "starting_structure": "a measured one from the Crystallography Open Database"}, "ground_state": {"method": "r²SCAN", "program": "dft", "energy_above_hull_meV_per_atom": 0, "band_gap_eV": 0.0, "magnetic_order": "none"}, "notes_on_the_results": {"notes": ["The valence and conduction bands overlap, by at least 0.19 eV.", "The remaining notes are on the crystal's structure and ground state.", "Only estimates put some other structures of this formula higher, so one may still be lower. They rest partly on a stored DFT result in the DFT code's r²SCAN+rVV10, shifted by a fit to the scale of the DFT code's r²SCAN, and partly on a structure that a learned potential relaxed, and DFT didn't."]}, "run_times": {"this_property": ["HSE06 single point with band energies (6 atoms, 108 k-points, bands at 2 k-points): 44 s on 16 vCPUs (AMD EPYC)."]}}